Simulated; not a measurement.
{"formula": "La2Ti3O9", "space_group": "C2/m", "property": "Seebeck coefficient against doping and temperature", "of": {"carriers": "holes"}, "method": {"name": "Boltzmann equation at a constant relaxation time, on r²SCAN's bands with spin–orbit coupling", "program": "The DFT code and BoltzTraP2 26.3.1", "known_error": "In our only tests with gaps over 1 eV in r²SCAN, on three oxides and TiCoSb, whose gaps reach 2.2 eV, it fell short of all 14 measured coefficients, typically by a third."}, "notes": ["BoltzTraP2 interpolated the bands from 347 k-points that symmetry leaves distinct, and misses further points near the edges by about 3 meV.", "Each mass is that of one parabolic band with as many holes and the same conductivity or Seebeck coefficient.", "The values without an axis are for grains of all orientations side by side. In so low a symmetry the axes are the conductivity's principal ones, which are found anew at each doping and temperature.", "While one sign of carrier conducts, the coefficient depends on how the relaxation time changes with energy, and not on its length. The second set of values has scattering in proportion to the density of states, which in doped crystals missed measurements by more, nearly always falling short, and sometimes had the wrong sign.", "Doping only moves the Fermi level in the static crystal's bands, which is crude at 10²¹ per cm³. Phonon drag and polarons are left out, and whether the crystal can be so doped or so heated isn't calculated.", "The remaining notes are on the crystal's structure and ground state.", "The gap in r²SCAN is typically 20 to 30% too narrow, by our tests."], "caution": "Some of these results are doubtful; see the notes after them.", "values": {"net_doping_per_cm3": [1e+18, 1e+19, 1e+20, 1e+21], "seebeck_coefficient_microvolt_per_K": {"300 K": [724, 526, 327, 132], "600 K": [784, 586, 388, 191], "900 K": [822, 624, 426, 229]}, "seebeck_coefficient_with_scattering_by_density_of_states_microvolt_per_K": {"300 K": [707, 508, 311, 115], "600 K": [759, 560, 362, 163], "900 K": [794, 595, 397, 199]}, "seebeck_coefficient_by_axis_microvolt_per_K": {"best conducting": {"300 K": [717, 518, 320, 123], "600 K": [771, 573, 375, 177], "900 K": [805, 607, 408, 210]}, "second": {"300 K": [729, 530, 332, 137], "600 K": [799, 601, 403, 208], "900 K": [844, 646, 448, 252]}, "third": {"300 K": [730, 532, 334, 142], "600 K": [786, 588, 389, 191], "900 K": [819, 621, 422, 224]}}, "conductivity_over_relaxation_time_1e18_per_ohm_m_s": {"300 K": [0.013, 0.13, 1.3, 12], "600 K": [0.011, 0.11, 1.1, 10], "900 K": [0.0092, 0.091, 0.91, 8.6]}, "conductivity_over_relaxation_time_by_axis_1e18_per_ohm_m_s": {"best conducting": {"300 K": [0.017, 0.17, 1.7, 16], "600 K": [0.013, 0.13, 1.3, 12], "900 K": [0.01, 0.1, 1.0, 9.4]}, "second": {"300 K": [0.011, 0.11, 1.1, 11], "600 K": [0.01, 0.1, 1.0, 9.8], "900 K": [0.0092, 0.091, 0.91, 8.9]}, "third": {"300 K": [0.011, 0.11, 1.1, 11], "600 K": [0.0097, 0.097, 0.97, 9.2], "900 K": [0.008, 0.08, 0.8, 7.6]}}, "fermi_level_below_the_valence_band_top_eV": {"300 K": [-0.16, -0.1, -0.04, 0.04], "600 K": [-0.37, -0.25, -0.13, 0.0], "900 K": [-0.6, -0.42, -0.24, -0.05]}, "conductivity_mass_in_electron_masses": {"300 K": [2.1, 2.1, 2.2, 2.3], "600 K": [2.6, 2.6, 2.6, 2.7], "900 K": [3.1, 3.1, 3.1, 3.3]}, "seebeck_mass_in_electron_masses": {"300 K": [6.0, 6.0, 5.9, 5.1], "600 K": [4.8, 4.8, 4.7, 4.4], "900 K": [4.3, 4.3, 4.2, 4.1]}, "highest_power_factor_over_relaxation_time_1e10_W_per_m_K2_s": {"300 K": 23, "600 K": 38, "900 K": 45}, "doping_at_that_power_factor_per_cm3": {"300 K": 6e+20, "600 K": 1e+21, "900 K": 1e+21}, "seebeck_coefficient_at_that_power_factor_microvolt_per_K": {"300 K": 173, "600 K": 191, "900 K": 229}, "gap_of_these_bands_eV": 2.48}, "structure": {"cell": {"a": 16.408, "b": 5.463, "c": 9.528, "beta": 125}, "sites": [["La", "2a", 0, 0, 0], ["La", "2d", 0, 0.5, 0.5], ["La", "4i", 0.1683, 0, 0.5017], ["Ti", "4i", 0.0907, 0, 0.76], ["Ti", "4i", 0.2477, 0, 0.2323], ["Ti", "4i", 0.4182, 0, 0.7553], ["O", "2b", 0, 0.5, 0], ["O", "2c", 0, 0, 0.5], ["O", "4i", 0.1543, 0, 0.9972], ["O", "4i", 0.3293, 0, 0.5001], ["O", "8j", 0.0083, 0.242, 0.2669], ["O", "8j", 0.1591, 0.2511, 0.7263], ["O", "8j", 0.1665, 0.2397, 0.2588]], "relaxed_in": "r²SCAN", "starting_structure": "a calculated one from the Materials Project"}, "ground_state": {"method": "r²SCAN", "program": "dft", "energy_above_hull_meV_per_atom": 31, "magnetic_order": "none"}, "notes_on_the_results": {"notes": ["The bands have a gap of 2.48 eV, against a gap of 2.48 eV without spin–orbit coupling. r²SCAN puts empty f bands too low and filled ones too high, so these results would be unreliable if the narrow f bands of La lay near a band edge, which this calculation doesn't tell.", "Within 0.3 eV of their top, the valence bands have maxima at the zone-boundary point k = (1, 0, 0) (one valley), at the zone-boundary point k = (1, 0, 0) (one valley, 0.02 eV lower), at Γ (one valley, 0.09 eV lower), at the zone-boundary point k = (1, 0, 0) (one valley, 0.09 eV lower) and further off at other points. Here k is in the reciprocal axes of the conventional cell. Valleys with a barrier of under 15 meV between them count as one.", "The highest power factor is sought among the dopings of 10¹⁷ to 10²¹ per cm³ that give the coefficient the carriers' own sign, and leave the Fermi level within 0.5 eV of the gap. At 600 and 900 K it is still rising at one of those limits."]}, "run_times": {"this_property": ["r²SCAN+SOC single point with band energies, 4 runs (28 atoms, 36 k-points): from 46 s (bands at 40 k-points) to 2.1 min (bands at 125 k-points) on 16 vCPUs (AMD EPYC), summing to 6.0 min.", "BoltzTraP2, band interpolation and Boltzmann transport (28 atoms, 25 bands, 347 irreducible k-points): 6 s on 4 vCPUs (Intel Xeon).", "BoltzTraP2, band interpolation and search for valleys (28 atoms, 25 bands, 347 irreducible k-points): 4 s on 4 vCPUs (Intel Xeon).", "Together these used 96 vCPU-minutes."]}}